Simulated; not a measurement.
{"formula": "Li2AcRhH8", "space_group": "P-3m1", "property": "elastic stiffness", "method": {"name": "r²SCAN, from the stresses under strains of about 1% with the atoms relaxed, at 0 K", "program": "dft", "known_error": "In our tests of r²SCAN on semiconductors and insulators without moments, the bulk modulus was typically 6% from the measured one (167 crystals), and the shear modulus 4%, mostly too high (57)."}, "notes": ["The constants are the independent ones, in Voigt's notation, with x along a and y in the plane of a and b.", "The first three moduli are a polycrystal's, as Hill's means of Reuss's and Voigt's bounds, and they give the sound speeds and the Debye temperature. The hydrostatic bulk modulus is a single crystal's, in the limit of zero pressure. The minimum conductivity is Cahill's estimate of what vibrations alone would carry in the same solid fully disordered, at high temperature, and isn't the crystal's.", "An elastically stable crystal can still have unstable vibrations.", "The values leave out spin–orbit coupling.", "The remaining notes are on the crystal's structure and ground state.", "The gap in r²SCAN is typically 20 to 30% too narrow, by our tests."], "structure": {"cell": {"a": 4.588, "c": 6.521}, "sites": [["Li", "2d", "1/3", "2/3", 0.3968], ["Ac", "1a", 0, 0, 0], ["Rh", "1b", 0, 0, 0.5], ["H", "2d", "1/3", "2/3", 0.0694], ["H", "6i", 0.167, 0.833, 0.6484]], "relaxed_in": "r²SCAN", "starting_structure": "a calculated one from the Alexandria database"}, "values": {"bulk_modulus_GPa": 51.9, "shear_modulus_GPa": 37.1, "young_modulus_GPa": 89.9, "poisson_ratio": 0.21, "elastically_stable": true, "elastic_constants_GPa": {"C11": 102, "C12": 24.2, "C13": 17.3, "C33": 152, "C44": 27.8, "C14": -0.4}, "density_g_per_cm3": 4.91, "hydrostatic_bulk_modulus_GPa": 51.3, "bulk_modulus_bounds_GPa": [51.3, 52.5], "shear_modulus_bounds_GPa": [35.6, 38.6], "universal_anisotropy_index": 0.45, "bulk_over_shear_modulus": 1.4, "young_moduli_along_x_y_z_GPa": [94.7, 94.7, 147], "linear_compressibilities_along_x_y_z_per_TPa": [7.27, 7.27, 4.93], "longitudinal_sound_speed_km_per_s": 4.54, "transverse_sound_speed_km_per_s": 2.75, "mean_sound_speed_km_per_s": 3.04, "debye_temperature_K": 421, "minimum_lattice_thermal_conductivity_W_per_m_K": 1.2}, "ground_state": {"method": "r²SCAN", "program": "dft", "energy_above_hull_meV_per_atom": 0, "magnetic_order": "none"}, "run_times": {"this_property": ["r²SCAN relaxation in a fixed cell for the elastic constants, 5 runs (12 atoms, 240 k-points): from 7 s (2 steps) to 26 s (5 steps) on 16 vCPUs (Intel Xeon), summing to 91 s."]}}